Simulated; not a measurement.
{"formula": "Li3PO4", "space_group": "Pmn2_1", "property": "point defect", "of": {"defect": "Cl on O's site", "site": ["O", "4b", 0.2082, 0.6865, 0.4026]}, "method": {"name": "r²SCAN supercell at one k-point, searched from several starting structures in PBEsol, corrected for its size, and set against HSE06's band edges", "program": "VASP 6.6.1, with our DFT code for the band edges and the permittivity, and pydefect 0.10.1 for the correction"}, "notes": ["The remaining notes are on the crystal's structure and ground state.", "The gap in r²SCAN is typically 20 to 30% too narrow, by our tests."], "caution": "Some of these results are doubtful; see the notes after them.", "values": {"host_band_gap_eV": 8.01, "stable_charges": [1, 0, -1], "transition_levels": [{"charges": "+1/0", "above_valence_band_eV": 5.27, "below_conduction_band_eV": 2.74}, {"charges": "0/-1", "above_valence_band_eV": 5.36, "below_conduction_band_eV": 2.65}], "formation_energy_with_fermi_level_at_valence_band_top_eV": {"+1": -1.62, "0": 3.65, "-1": 9.01}, "formation_energy_with_fermi_level_in_mid_gap_eV": 2.38, "growth_for_these_energies": {"favours_the_defect": "most", "chemical_potentials_from_elements_at_0_K_eV": {"Cl": -1.59, "O": -3.27}, "in_equilibrium_with": ["elemental P", "solid Li₄P₂O₇ from the Materials Project", "solid LiCl from the Materials Project"]}, "unpaired_electrons": {"+1": 0, "0": 1, "-1": 0}, "capture_of_a_carrier": {"charge_before": 0, "captures": "hole", "zero_phonon_line_eV": 5.27, "relaxation_energy_eV": 2.66, "mean_phonon_energy_meV": 55, "huang_rhys_factor": 48.1, "classical_barrier_to_nonradiative_capture_eV": 0.64, "emission_peak_if_radiative_eV": 2.62, "emission_width_at_300_K_eV": 1.02}}, "structure": {"cell": {"a": 6.086, "b": 5.213, "c": 4.83}, "sites": [["Li", "2a", 0, 0.1581, 0], ["Li", "4b", 0.2473, 0.3272, 0.5009], ["P", "2a", 0, 0.8254, 0.509], ["O", "2a", 0, 0.1065, 0.4072], ["O", "2a", 0, 0.8198, 0.8285], ["O", "4b", 0.2082, 0.6865, 0.4026]], "relaxed_in": "r²SCAN", "starting_structure": "a measured one from the Crystallography Open Database"}, "ground_state": {"method": "r²SCAN", "program": "our DFT code", "energy_above_hull_meV_per_atom": 0, "magnetic_order": "none"}, "notes_on_the_results": {"notes": ["Charges from +1 to −1 were calculated, in a supercell of 128 atoms whose images lie 11.4 Å apart. There, at one mean-value k-point, away from Γ, VASP relaxed 13 defect structures with PBEsol, and then, with r²SCAN, the best at each charge that the defect held. A relaxation stops, often at its first step in the second functional, once it is predicted to gain under 4 meV more in the first or 8 meV in the second, and that gain is counted. One that runs out of steps may have up to 50 meV left. The size correction (after Kumagai and Oba) uses a static permittivity of 5.0 to 5.7 by axis. Of three sites it is on the one that is lowest at a charge of +1, by 0.06 and 0.21 eV in PBEsol. Its other charges were started only there, and on another site its levels may differ.", "Aligned by the mean electrostatic potential, HSE06's valence-band top lies 0.87 eV below r²SCAN's, and its conduction-band bottom 0.32 eV above r²SCAN's, whose gap is 6.82 eV with the supercell's settings. Unless it is said below, a deep level stays put while those edges move, so its depth changes by that edge's shift.", "At a charge of +1, it has 1 P at 2.06 Å and 3 Li at 2.29 to 2.38 Å, where O had 1 P at 1.55 Å and 3 Li at 1.95 to 2.01 Å, and lies 0.3 Å off the site. At a charge of 0, with one unpaired electron and 62% of the atoms' spin on one P and one Cl, it has 3 Li at 2.12 to 2.25 Å, where O had 1 P at 1.55 Å and 3 Li at 1.95 to 2.01 Å (of which 1 P is now 2.61 Å away), and lies 0.8 Å off the site. At a charge of −1, it has 4 Li at 2.07 to 2.38 Å, where O had 1 P at 1.55 Å and 3 Li at 1.95 to 2.01 Å (of which 1 P is now 2.89 Å away), and lies 1.4 Å off the site, and one Li atom has moved 0.8 Å away from the defect's site.", "At a charge of 0 the defect can capture a hole from the valence-band top, which frees 5.27 eV. The atoms then move, by 4.3 amu^½ Å in mass-weighted distance, and give 2.66 eV to phonons, so the emission peaks at 2.62 eV. Of that relaxation, 0.41 eV is the correction for the cell's size, mostly for the ions' polarisation beyond it. The motion and its forces are only those within the cell. By the forces that set off that motion, the phonons' mean energy is 55 meV, and so the Huang–Rhys factor is 48. That makes the band 0.90 eV wide at half its height in the cold, and 1.02 eV at 300 K. The two states' parabolas cross 0.64 eV up, which is the classical barrier to capture without light. Any error in HSE06's gap passes into these energies. Stiff modes rule the phonons' mean energy, so the Huang–Rhys factor is a lower bound. The hole is taken from its band's edge, though by this method it first traps itself in this crystal, by 0.95 eV, which would lower the zero-phonon line by as much. In our tests in GaN, this method's emission peaks were 0.15 to 0.9 eV too low.", "Cl₂ and O₂ are taken as no richer than at 1000 K and 1 bar, and all else is at 0 K. With the Fermi level less than 1.62 eV above the valence-band top its energy is below zero, so it would form until it had pushed the Fermi level back.", "The charge 0 is stable by only 0.04 eV, which is within this method's error, so it may not be stable at all. Only the nearest neighbours are listed, so longer bonds may be left out. HSE06 often makes so wide a gap too narrow, by a few tenths of an eV or, in the widest, by over 2 eV, so levels may lie further from one edge or both than is given, and one just inside the true gap may be missed. The edges' error also passes into the formation energies of charged states, and of those with a shallow or localised carrier."], "on_the_method": {"known_error": "Twenty donors' levels were 0.15 eV from measured ones on average, but the seven deeper than 0.1 eV were 0.4 off and the worst 1.4; formation energies were 0.5 eV off for Schottky and Frenkel pairs, nearly all in halides, and a like calculation of neutral oxygen vacancies was 0.8 eV off."}}, "run_times": {"this_property": ["Our DFT code, r²SCAN single point (16 atoms, 72 k-points): 5 s on 4 vCPUs (AMD EPYC 9R45).", "Our DFT code, HSE06 single point with band energies (16 atoms, 36 k-points, bands at 4 k-points): 35 s on 16 vCPUs (AMD EPYC).", "Our DFT code, r²SCAN single point with band energies (16 atoms, 108 k-points, bands at 4 k-points): 9 s on 4 vCPUs (AMD EPYC).", "Our DFT code, r²SCAN DFPT Γ-point phonons, permittivity and Born charges with their ground state (16 atoms, 72 k-points, further k-points of its own for the field's response): 23 s on 16 vCPUs (AMD EPYC).", "pydefect, finite-size charge corrections, 14 runs: 2 s each on 4 vCPUs, summing to 28 s.", "Its runs, timed or not, include those on the perfect crystal, and any on an element, but not those behind its hull of competing phases."]}}